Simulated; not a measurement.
{"formula": "Rb2PrDyTe4", "space_group": "P2/m", "property": "effective masses", "method": {"name": "r²SCAN+rVV10 without spin–orbit coupling or phonons, as the bare bands' conductivity masses, averaged over each edge's carriers at 300 K", "program": "Our DFT code and BoltzTraP2 26.3.1", "known_error": "We have no test with 4f electrons in the core, and in our tests against HSE06 with spin–orbit coupling, r²SCAN's mean masses were 8% off for the electrons of 12 semiconductors and 13% off for the holes of nine, which were mostly too light."}, "notes": ["A carrier's mass is the harmonic mean over directions.", "The distance to the next band is the least at one k-point, among the states within 0.1 eV of the edge.", "Spin–orbit coupling on its heavy atoms can change the masses markedly.", "Real 4f levels, which are left out, can lie within the gap, and then take the place of a band edge.", "Spin–orbit coupling splits a degenerate valence top, and can make the holes' density-of-states mass lighter.", "Coordinates of k are in the reciprocal axes of the conventional cell.", "The remaining notes are on the crystal's structure and ground state.", "Pr and Dy are calculated as trivalent, with their 4f electrons held in the core, so those moments and levels are left out. Their PAW files are pslibrary's, regenerated with an added f projector that was set by agreement with VASP.", "The gap in r²SCAN+rVV10 is typically 20 to 30% too narrow, by our tests.", "With spin–orbit coupling a gap in r²SCAN+rVV10 is usually too narrow, so it needn't be nearer the real one than the gap without.", "The ground state's values with spin–orbit coupling are our DFT code's without it, plus the changes that VASP finds in r²SCAN, since our DFT code can't add it with our PAW files that hold 4f electrons in the core."], "caution": "The crystal's structure or ground state is in some doubt; see the notes after the results.", "values": {"electron_mass_mₑ": 0.52, "electron_masses_by_direction_mₑ": {"along b": 0.42, "at 2° from a": 0.48, "at 2° from the normal to the ab plane": 0.78}, "electron_density_of_states_mass_mₑ": 0.99, "effective_density_of_conduction_states_at_300_K_per_cm3": 2.5e+19, "conduction_bottom_at": "zone-boundary point k = (0.5, 0.5, −0.5)", "distance_to_the_next_conduction_band_eV": 0.03, "hole_mass_mₑ": 0.54, "hole_masses_by_direction_mₑ": {"along b": 0.39, "along a": 0.39, "normal to the ab plane": 2.3}, "hole_density_of_states_mass_mₑ": 1.1, "effective_density_of_valence_states_at_300_K_per_cm3": 2.7e+19, "valence_top_at": "Γ", "distance_to_the_next_valence_band_eV": 0.0}, "structure": {"cell": {"a": 7.901, "b": 4.557, "c": 8.846, "beta": 107.29}, "sites": [["Rb", "1a", 0, 0, 0], ["Rb", "1e", 0.5, 0.5, 0], ["Pr", "1f", 0, 0.5, 0.5], ["Dy", "1g", 0.5, 0, 0.5], ["Te", "2m", 0.2446, 0, 0.7076], ["Te", "2n", 0.274, 0.5, 0.2967]], "relaxed_in": "r²SCAN+rVV10", "starting_structure": "a calculated one from the Alexandria database"}, "ground_state": {"method": "r²SCAN+rVV10", "program": "our DFT code", "energy_above_hull_meV_per_atom": 5, "magnetic_order_without_4f_moments": "none"}, "notes_on_the_results": {"notes": ["The conduction band comes within 0.02 eV of its bottom at Γ too.", "Two bands meet at the valence top, to within 5 meV.", "The remaining notes are on the crystal's structure and ground state.", "The ground state's band edges weren't searched for again with spin–orbit coupling, so its gap with that may be too wide."]}, "run_times": {"this_property": ["Our DFT code, r²SCAN+rVV10 single point with band energies (8 atoms, 32 k-points, bands at 52 k-points): 28 s on 4 vCPUs (Intel Xeon).", "Our DFT code, r²SCAN+rVV10 single point with band energies, 5 runs (8 atoms, 32 k-points): from 8 s (bands at 282 k-points) to 39 s (bands at 320 k-points) on 16 vCPUs, summing to 93 s.", "BoltzTraP2, band interpolation and Boltzmann transport (8 atoms, 5 bands, 814 irreducible k-points): 22 s on 4 vCPUs (AMD EPYC).", "Together these used 28 vCPU-minutes."]}}